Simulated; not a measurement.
{"formula": "SrCa7Mn6Ti2O23", "space_group": "P1", "property": "magnetic ground state among collinear orders", "method": {"name": "r²SCAN+U (U = 1.7 eV on Mn and 1.4 eV on Ti)", "program": "dft", "known_error": "On oxides and halides with a U in our tests, it told rightly whether a magnet has a net moment or is an antiferromagnet in 158 of 184, missed measured ordered moments by 0.3 μB on average, and gave an order to 10 of 11 that really have none. Its competing phases and elements may have used any of our builds. Put on one zero, their energies agreed within 0.13 meV per atom in nine of ten, but about one magnetic run in fifty ended in another state."}, "notes": ["The moments are spins alone, and a site's is that within a sphere whose radius is about 0.4 of its atom's shortest bond.", "A label such as Mn1 counts that element's sites, in the structure's order.", "The polarisation is averaged over about 0.1 eV."], "caution": "Some of these results are doubtful; see the notes after them.", "structure": {"cell": {"a": 7.531, "b": 7.554, "c": 7.613, "alpha": 89.93, "beta": 89.92, "gamma": 89.48}, "sites": [["Sr", "1a", 0.0026, 0.0011, 0.0015], ["Ca", "1a", 0.0203, 0.5184, 0.4859], ["Ca", "1a", 0.0238, 0.024, 0.4926], ["Ca", "1a", 0.5033, 0.4879, 0.0075], ["Ca", "1a", 0.5236, 1.0007, 0.002], ["Ca", "1a", 0.5351, 0.0331, 0.4978], ["Ca", "1a", 0.5596, 0.5092, 0.4986], ["Ca", "1a", 0.9913, 0.4773, 0.0048], ["Mn", "1a", 0.2677, 0.259, 0.2506], ["Mn", "1a", 0.2704, 0.7537, 0.2558], ["Mn", "1a", 0.7648, 0.2575, 0.2508], ["Mn", "1a", 0.7644, 0.7579, 0.2474], ["Mn", "1a", 0.7664, 0.2587, 0.7489], ["Mn", "1a", 0.7689, 0.7565, 0.7504], ["Ti", "1a", 0.2667, 0.2608, 0.7523], ["Ti", "1a", 0.2769, 0.7456, 0.7264], ["O", "1a", 0.0137, 0.2311, 0.7752], ["O", "1a", 0.0162, 0.2304, 0.2272], ["O", "1a", 0.0179, 0.7889, 0.2861], ["O", "1a", 0.0186, 0.7905, 0.7145], ["O", "1a", 0.2303, 0.5086, 0.2028], ["O", "1a", 0.2334, 0.2843, 0.5018], ["O", "1a", 0.2343, 0.5139, 0.8147], ["O", "1a", 0.2996, 1.0001, 0.737], ["O", "1a", 0.298, 0.0052, 0.2864], ["O", "1a", 0.3014, 0.2221, 0.0082], ["O", "1a", 0.3079, 0.6905, 0.5054], ["O", "1a", 0.5136, 0.7316, 0.1924], ["O", "1a", 0.5145, 0.2937, 0.2842], ["O", "1a", 0.5184, 0.2943, 0.7215], ["O", "1a", 0.5193, 0.7234, 0.7994], ["O", "1a", 0.7196, 0.7814, 0.4986], ["O", "1a", 0.73, 0.0079, 0.7772], ["O", "1a", 0.7326, 0.0084, 0.2233], ["O", "1a", 0.7398, 0.2854, 0.9996], ["O", "1a", 0.7884, 0.2259, 0.5002], ["O", "1a", 0.7952, 0.5083, 0.2791], ["O", "1a", 0.8045, 0.5081, 0.7132], ["O", "1a", 0.8145, 0.7301, 0.9986]], "relaxed_in": "r²SCAN+U (U = 1.7 eV on Mn and 1.4 eV on Ti)", "starting_structure": "a calculated one from the Alexandria database"}, "values": {"magnetic_order": "ferromagnetic", "kind_of_order_is_decided_in_this_method": false, "net_moment_μB_per_formula_unit": 20.0, "magnetisation_T": 0.54, "site_moments_μB": {"Mn1": 2.72, "Mn2": 3.23, "Mn3": 2.9, "Mn4": 2.89, "Mn5": 2.77, "Mn6": 2.81, "Ti2": 0.03, "O11": 0.05}, "spin_polarisation_at_fermi_level_percent": 100, "whole_band_gap_of_the_insulating_spin_eV": 2.77, "list_of_orders": [{"order": "parallel spins", "energy_meV_per_magnetic_atom": 0}, {"order": "spins opposed in all of the Mn2–Mn4 pairs at 3.73 Å, all of the Mn1–Mn2 pairs at 3.73 Å, none of the Mn1–Mn3 pairs at 3.75 Å and none of the Mn3–Mn4 pairs at 3.77 Å", "energy_meV_per_magnetic_atom": 2.7}, {"order": "spins opposed in none of the Mn2–Mn4 pairs at 3.73 Å, all of the Mn1–Mn2 pairs at 3.73 Å, all of the Mn1–Mn3 pairs at 3.75 Å and none of the Mn3–Mn4 pairs at 3.77 Å", "energy_meV_per_magnetic_atom": 7.3}, {"order": "spins opposed in all of the Mn2–Mn4 pairs at 3.73 Å, all of the Mn1–Mn2 pairs at 3.73 Å, all of the Mn1–Mn3 pairs at 3.75 Å and all of the Mn3–Mn4 pairs at 3.77 Å", "energy_meV_per_magnetic_atom": 88}]}, "ground_state": {"method": "r²SCAN+U", "program": "dft", "energy_above_hull_meV_per_atom": 41}, "notes_on_the_results": {"notes": ["By their coarse meshes of k-points, the list's energies can be several meV off.", "The magnetic order is undecided, since the lowest states are too close to rank with confidence. One of them has a net moment of 12.0 μB per formula unit, and the values are for another. The pairs that O bridges at over 140° are Mn–O–Mn at 3.72 to 3.83 Å (151 to 163°).", "This is the lowest state found from 49 collinear starts. The list's distances and energies, per Mn, are from rougher runs with fewer k-points, on the structure relaxed from parallel spins. The list leaves out further states, from +7.7 up.", "The electrons with a U may settle in several states, and this is the lowest that a search found in this cell.", "The ground state's Fermi level lies about 0.7 eV above a gap of about 0.3 eV, with 1 electron between them for every 39 atoms. It is a half-metal, with its gap in the minority spin.", "The crystal comes out as a metal with its U, which suits insulators: a U favours moments, and an order of charges or orbitals that would open a gap can be missed."]}}